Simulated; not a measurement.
{"formula": "LaPt2Al3", "space_group": "C2/m", "property": "plasma frequency and Fermi velocity", "method": {"name": "r²SCAN", "program": "The DFT code and BoltzTraP2 26.3.1", "known_error": "In our tests on 28 metals, its plasma frequencies missed the measured ones by 13% in the median and were mostly too high, most of all in the magnets Fe and FeSn, at 1.7 and 2.6 times the measured."}, "notes": ["BoltzTraP2 interpolated the bands from 10473 irreducible k-points. The sums over the Fermi surface are at 300 K, without spin–orbit coupling. The plasma frequency is Drude's, unscreened. All electrons are taken to have one mean free path λ, which isn't calculated. Correlations that make electrons heavier are left out."], "caution": "The crystal's structure or ground state is in some doubt; see the notes after the results.", "values": {"plasma_frequency_eV": 3.7, "rms_fermi_velocity_1e5_m_per_s": 4.75, "resistivity_times_mean_free_path_1e-16_ohm_m2": 18.2, "lowest_plasma_frequency_eV": 2.81, "highest_plasma_frequency_eV": 4.99, "resistivity_times_mean_free_path_along_best_axis_1e-16_ohm_m2": 10.7, "resistivity_times_mean_free_path_along_worst_axis_1e-16_ohm_m2": 29.4}, "structure": {"cell": {"a": 16.635, "b": 4.224, "c": 10.184, "beta": 107.74}, "sites": [["La", "2a", 0, 0, 0], ["La", "4i", 0.1568, 0, 0.7073], ["Pt", "4i", 0.1969, 0, 0.1278], ["Pt", "4i", 0.3605, 0, 0.5512], ["Pt", "4i", 0.4776, 0, 0.2238], ["Al", "2d", 0, 0.5, 0.5], ["Al", "4i", 0.0449, 0, 0.3602], ["Al", "4i", 0.2152, 0, 0.3934], ["Al", "4i", 0.326, 0, 0.033], ["Al", "4i", 0.3671, 0, 0.7949]], "relaxed_in": "r²SCAN", "starting_structure": "a calculated one from the Alexandria database"}, "ground_state": {"method": "r²SCAN", "program": "dft", "energy_above_hull_meV_per_atom": 20, "magnetic_order": "none"}, "notes_on_the_results": {"notes": ["The plasma frequency is 4.99 eV along b, 2.87 at 4° from the normal to the ab plane and 2.81 at 4° from a, with a root mean square of 3.70. On their own k-mesh, these sums have 0.44 states per eV and atom at the Fermi level.", "The resistivity times λ is 10.7 × 10⁻¹⁶ Ω m² along b, 26.7 at 10° from the normal to the ab plane and 29.4 at 10° from a, with a harmonic mean of 18.2.", "The remaining notes are on the crystal's structure and ground state.", "Only estimates put some other structures of this formula higher, so one may still be lower. They rest partly on a stored DFT result in the DFT code's r²SCAN+rVV10, shifted by a fit to the scale of the DFT code's r²SCAN, and partly on a structure that a learned potential relaxed, and DFT didn't."]}, "run_times": {"this_property": ["r²SCAN single point with band energies, 26 runs (18 atoms, 144 k-points): from 15 s (bands at 69 k-points) to 64 s (bands at 873 k-points) on 16 vCPUs (AMD EPYC), summing to 21 min.", "BoltzTraP2, band interpolation and Boltzmann transport, 4 runs (18 atoms, 11 bands): from 3 s (69 irreducible k-points) to 9 s (1,472 irreducible k-points) on 4 vCPUs (AMD EPYC), summing to 18 s.", "BoltzTraP2, band interpolation and Boltzmann transport, 2 runs (18 atoms, 11 bands): 30 s (3,326 irreducible k-points) and 4.3 min (10,473 irreducible k-points) on 32 vCPUs (Intel Xeon).", "Together these used 8.2 vCPU-hours."]}}